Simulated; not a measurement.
{"series": "Selective deposition: a molecule's loss from a layer of Si(nPr)(OMe)₃ [trimethoxy(propyl)silane] on bare Mo(110), by each co-reactant", "what_changes": "the co-reactant", "about": "These values are gathered from the members' own records, and the series may have further members that aren't given here. A pair of members is compared in the methods that have both. The methods disagree on it if two put it in opposite orders, each by more than any stated margin, and it's otherwise too close to tell if one is within that margin. Signs are counted likewise. A percentage is null where the mean size is within the margin. Agreement between methods doesn't show that they're right.", "quantities": [{"quantity": "the energy of the fastest reaction's top, from the reactants, in eV", "methods_and_checks": ["Each member is the first loss from one small, full layer, of a molecule from its better-held half (or of the nearest pairs, for a disulfide). A molecule's going back as it came is left out of the losses by heat. Which sorts were searched depends on what lies near those molecules, such as a proton of the face's, so a difference between members may be their packings' doing. A lower path, or another reaction altogether, may exist. Plane-wave PAW DFT on slabs in the DFT code. Learned potentials proposed the structures, r²SCAN+rVV10 converged them, and any other method is a single point on those. Energies have no zero-point terms. The fastest of the searched reactions is taken for each member, by transition-state theory at 250 °C and 10 Pa, so its sort can change along the series. No rate can exceed the gas's collisions with a site. A star marks what is bound to the surface, and an amorphous face is one small patch, whose sites may not be typical. A product can fall back until its by-product leaves, or until a further step uses it up, which is assumed to take a second. An H atom that splits off an arriving molecule on a metal is assumed not to return. This method's transition states missed our check against measurements: r²SCAN+rVV10 put 18 of 19, mostly of small molecules on silicon and metals, lower against the gas than experiments do, and was off by 0.38 eV on average (76% of their mean size, or 3.7 decades in a rate at 250 °C), and rev-vdW-DF2 by 0.30 eV (59%). A second check judged r²SCAN+rVV10's mean errors by pass marks that we fixed beforehand. Its measurements are mostly of small molecules, and its desorptions mostly of weakly bound ones, near 200 K. The 55 free-energy barriers to desorption from metals were 22% off, mostly too high, which passes, but is no better than guessing one value for all (rev-vdW-DF2 was 30% off, mostly too low, and misses). Without Au and Ag r²SCAN+rVV10's error is 32%, which would miss. The 31 on bare oxides and graphite were 18% off, which passes (rev-vdW-DF2 was 29% off, and misses). The 20 prefactors of desorption were 1.5 decades off, mostly too high, which only just passes, but is no better than guessing one value for all. The 16 free-energy barriers to a first reaction on metals were 26% off, mostly too low, which misses (rev-vdW-DF2 was 26% off, mostly too low, and misses). The 14 free-energy barriers to a layer's decomposition on metals were 51% off, mostly too high, which misses, and is no better than guessing one value for all (rev-vdW-DF2 was 50% off, and misses). The worst was four times too high, in a perfect layer that left its fragments no free site, and 3 more layers gave no value. The 10 chances that a precursor reacts at a collision were 4.2 decades off, too high in 8, which misses, and is no better than guessing one value for all (rev-vdW-DF2 was 4.0 decades off, too high in 8, and misses). About half of those references are our estimates from the dose that saturates a face, whereas the calculation is for its best site. The 12 chances that H₂ or CH₄ reacts at a collision with a metal were 1.6 decades off, too high in 12, which passes (rev-vdW-DF2 was 1.0 decades off, too high in 10, and passes). The 43 full layers' densities were 27% off, which misses. On metals the outcome was right for 42 of 43 molecules that react on heating, and 18 of 27 that leave whole, which misses. Another 5 of its slowest cases hadn't ended. No rate was checked for a precursor of Mo, Ru or Hf, on a native oxide, or for any precursor on a layer. These are calculated steps on ideal slabs, and no forecast of whether or where a film grows, even where the methods agree. A rule that we built on such steps called 22 of 50 published cases of selective deposition rightly (44%), where always saying “no selectivity” gets 25."], "members": [{"member": "H₂ [hydrogen]", "note": "C₅H₁₃O₂Si* + H₂ → C₅H₁₄O₂Si + H*. Its top has no imaginary vibration among the atoms that were moved, so it's very flat, or needs more of the face to move. Its saddle is very loose, or another motion's. An estimate of a top's vibrations is raised by 0.07 eV at 500 K, which is the median excess of the calculated ones in like losses. Its cell is the wider one. The layer is crowded, in that its weakest molecule gains 1.0 eV less than a lone one in r²SCAN+rVV10. Any one molecule's loss can relieve that, so a fast loss may only thin the layer.", "r²SCAN+rVV10": 0.94, "rev-vdW-DF2": 0.93, "optB88-vdW": 0.92}, {"member": "H₂O [water]", "note": "C₅H₁₃O₂Si* + H₂O → C₅H₁₄O₂Si + OH*. In r²SCAN+rVV10 its products lie 0.62 eV above that top, which can matter more to its rate. Its cell is the wider one. The layer is crowded, in that its weakest molecule gains 1.0 eV less than a lone one in r²SCAN+rVV10. Any one molecule's loss can relieve that, so a fast loss may only thin the layer. At the end of the path of C₅H₁₃O₂Si* + H₂O → C₅H₁₄O₂Si + OH*, what should leave has one of its H atoms on the metal. So that state isn't the equation's products, and no energy is given for those on the surface. ", "r²SCAN+rVV10": 0.03, "rev-vdW-DF2": 0.13, "optB88-vdW": 0.14}], "agreement": {"margin": 0.03, "all methods": {"on_each_member's_sign": {"agree": 1, "disagree": 0, "too_close_to_tell": 1}, "on_each_pair's_order": {"agree": 1, "disagree": 0}}, "rev-vdW-DF2 against r²SCAN+rVV10": {"on_each_member's_sign": {"agree": 1, "disagree": 0, "too_close_to_tell": 1}, "on_each_pair's_order": {"agree": 1, "disagree": 0}, "mean_difference": 0.045, "mean_absolute_difference_as_percent_of_the_mean_size": 11.3, "mean_absolute_difference_in_changes_between_members_as_percent_of_their_mean_size": 12.1}, "optB88-vdW against r²SCAN+rVV10": {"on_each_member's_sign": {"agree": 1, "disagree": 0, "too_close_to_tell": 1}, "on_each_pair's_order": {"agree": 1, "disagree": 0}, "mean_difference": 0.045, "mean_absolute_difference_as_percent_of_the_mean_size": 13.4, "mean_absolute_difference_in_changes_between_members_as_percent_of_their_mean_size": 14.3}}}, {"quantity": "the fastest reaction's barrier from the bound molecule, in eV", "methods_and_checks": ["Each member is the first loss from one small, full layer, of a molecule from its better-held half (or of the nearest pairs, for a disulfide). A molecule's going back as it came is left out of the losses by heat. Which sorts were searched depends on what lies near those molecules, such as a proton of the face's, so a difference between members may be their packings' doing. A lower path, or another reaction altogether, may exist. Plane-wave PAW DFT on slabs in the DFT code. Learned potentials proposed the structures, r²SCAN+rVV10 converged them, and any other method is a single point on those. Energies have no zero-point terms. The fastest of the searched reactions is taken for each member, by transition-state theory at 250 °C and 10 Pa, so its sort can change along the series. No rate can exceed the gas's collisions with a site. A star marks what is bound to the surface, and an amorphous face is one small patch, whose sites may not be typical. A product can fall back until its by-product leaves, or until a further step uses it up, which is assumed to take a second. An H atom that splits off an arriving molecule on a metal is assumed not to return. This method's transition states missed our check against measurements: r²SCAN+rVV10 put 18 of 19, mostly of small molecules on silicon and metals, lower against the gas than experiments do, and was off by 0.38 eV on average (76% of their mean size, or 3.7 decades in a rate at 250 °C), and rev-vdW-DF2 by 0.30 eV (59%). A second check judged r²SCAN+rVV10's mean errors by pass marks that we fixed beforehand. Its measurements are mostly of small molecules, and its desorptions mostly of weakly bound ones, near 200 K. The 55 free-energy barriers to desorption from metals were 22% off, mostly too high, which passes, but is no better than guessing one value for all (rev-vdW-DF2 was 30% off, mostly too low, and misses). Without Au and Ag r²SCAN+rVV10's error is 32%, which would miss. The 31 on bare oxides and graphite were 18% off, which passes (rev-vdW-DF2 was 29% off, and misses). The 20 prefactors of desorption were 1.5 decades off, mostly too high, which only just passes, but is no better than guessing one value for all. The 16 free-energy barriers to a first reaction on metals were 26% off, mostly too low, which misses (rev-vdW-DF2 was 26% off, mostly too low, and misses). The 14 free-energy barriers to a layer's decomposition on metals were 51% off, mostly too high, which misses, and is no better than guessing one value for all (rev-vdW-DF2 was 50% off, and misses). The worst was four times too high, in a perfect layer that left its fragments no free site, and 3 more layers gave no value. The 10 chances that a precursor reacts at a collision were 4.2 decades off, too high in 8, which misses, and is no better than guessing one value for all (rev-vdW-DF2 was 4.0 decades off, too high in 8, and misses). About half of those references are our estimates from the dose that saturates a face, whereas the calculation is for its best site. The 12 chances that H₂ or CH₄ reacts at a collision with a metal were 1.6 decades off, too high in 12, which passes (rev-vdW-DF2 was 1.0 decades off, too high in 10, and passes). The 43 full layers' densities were 27% off, which misses. On metals the outcome was right for 42 of 43 molecules that react on heating, and 18 of 27 that leave whole, which misses. Another 5 of its slowest cases hadn't ended. No rate was checked for a precursor of Mo, Ru or Hf, on a native oxide, or for any precursor on a layer. These are calculated steps on ideal slabs, and no forecast of whether or where a film grows, even where the methods agree. A rule that we built on such steps called 22 of 50 published cases of selective deposition rightly (44%), where always saying “no selectivity” gets 25."], "members": [{"member": "H₂ [hydrogen]", "note": "C₅H₁₃O₂Si* + H₂ → C₅H₁₄O₂Si + H*. Its top has no imaginary vibration among the atoms that were moved, so it's very flat, or needs more of the face to move. Its saddle is very loose, or another motion's. An estimate of a top's vibrations is raised by 0.07 eV at 500 K, which is the median excess of the calculated ones in like losses. Its cell is the wider one. The layer is crowded, in that its weakest molecule gains 1.0 eV less than a lone one in r²SCAN+rVV10. Any one molecule's loss can relieve that, so a fast loss may only thin the layer.", "r²SCAN+rVV10": 0.99, "rev-vdW-DF2": 0.98, "optB88-vdW": 0.99}, {"member": "H₂O [water]", "note": "C₅H₁₃O₂Si* + H₂O → C₅H₁₄O₂Si + OH*. In r²SCAN+rVV10 its products lie 0.62 eV above that top, which can matter more to its rate. Its cell is the wider one. The layer is crowded, in that its weakest molecule gains 1.0 eV less than a lone one in r²SCAN+rVV10. Any one molecule's loss can relieve that, so a fast loss may only thin the layer. At the end of the path of C₅H₁₃O₂Si* + H₂O → C₅H₁₄O₂Si + OH*, what should leave has one of its H atoms on the metal. So that state isn't the equation's products, and no energy is given for those on the surface. ", "r²SCAN+rVV10": 0.63, "rev-vdW-DF2": 0.58, "optB88-vdW": 0.62}], "agreement": {"margin": 0.03, "all methods": {"on_each_member's_sign": {"agree": 2, "disagree": 0}, "on_each_pair's_order": {"agree": 1, "disagree": 0}}, "rev-vdW-DF2 against r²SCAN+rVV10": {"on_each_member's_sign": {"agree": 2, "disagree": 0}, "on_each_pair's_order": {"agree": 1, "disagree": 0}, "mean_difference": -0.03, "mean_absolute_difference_as_percent_of_the_mean_size": 3.7, "mean_absolute_difference_in_changes_between_members_as_percent_of_their_mean_size": 11.1}, "optB88-vdW against r²SCAN+rVV10": {"on_each_member's_sign": {"agree": 2, "disagree": 0}, "on_each_pair's_order": {"agree": 1, "disagree": 0}, "mean_difference": -0.005, "mean_absolute_difference_as_percent_of_the_mean_size": 0.6, "mean_absolute_difference_in_changes_between_members_as_percent_of_their_mean_size": 2.8}}}, {"quantity": "the fastest reaction's effective free-energy barrier G at 250 °C and 10 Pa, in eV, such that its rate for a site is (kT/h) exp(−G/kT)", "methods_and_checks": ["Each member is the first loss from one small, full layer, of a molecule from its better-held half (or of the nearest pairs, for a disulfide). A molecule's going back as it came is left out of the losses by heat. Which sorts were searched depends on what lies near those molecules, such as a proton of the face's, so a difference between members may be their packings' doing. A lower path, or another reaction altogether, may exist. Plane-wave PAW DFT on slabs in the DFT code. Learned potentials proposed the structures, r²SCAN+rVV10 converged them, and any other method is a single point on those. Energies have no zero-point terms. The fastest of the searched reactions is taken for each member, by transition-state theory at 250 °C and 10 Pa, so its sort can change along the series. No rate can exceed the gas's collisions with a site. A star marks what is bound to the surface, and an amorphous face is one small patch, whose sites may not be typical. A product can fall back until its by-product leaves, or until a further step uses it up, which is assumed to take a second. An H atom that splits off an arriving molecule on a metal is assumed not to return. This method's transition states missed our check against measurements: r²SCAN+rVV10 put 18 of 19, mostly of small molecules on silicon and metals, lower against the gas than experiments do, and was off by 0.38 eV on average (76% of their mean size, or 3.7 decades in a rate at 250 °C), and rev-vdW-DF2 by 0.30 eV (59%). A second check judged r²SCAN+rVV10's mean errors by pass marks that we fixed beforehand. Its measurements are mostly of small molecules, and its desorptions mostly of weakly bound ones, near 200 K. The 55 free-energy barriers to desorption from metals were 22% off, mostly too high, which passes, but is no better than guessing one value for all (rev-vdW-DF2 was 30% off, mostly too low, and misses). Without Au and Ag r²SCAN+rVV10's error is 32%, which would miss. The 31 on bare oxides and graphite were 18% off, which passes (rev-vdW-DF2 was 29% off, and misses). The 20 prefactors of desorption were 1.5 decades off, mostly too high, which only just passes, but is no better than guessing one value for all. The 16 free-energy barriers to a first reaction on metals were 26% off, mostly too low, which misses (rev-vdW-DF2 was 26% off, mostly too low, and misses). The 14 free-energy barriers to a layer's decomposition on metals were 51% off, mostly too high, which misses, and is no better than guessing one value for all (rev-vdW-DF2 was 50% off, and misses). The worst was four times too high, in a perfect layer that left its fragments no free site, and 3 more layers gave no value. The 10 chances that a precursor reacts at a collision were 4.2 decades off, too high in 8, which misses, and is no better than guessing one value for all (rev-vdW-DF2 was 4.0 decades off, too high in 8, and misses). About half of those references are our estimates from the dose that saturates a face, whereas the calculation is for its best site. The 12 chances that H₂ or CH₄ reacts at a collision with a metal were 1.6 decades off, too high in 12, which passes (rev-vdW-DF2 was 1.0 decades off, too high in 10, and passes). The 43 full layers' densities were 27% off, which misses. On metals the outcome was right for 42 of 43 molecules that react on heating, and 18 of 27 that leave whole, which misses. Another 5 of its slowest cases hadn't ended. No rate was checked for a precursor of Mo, Ru or Hf, on a native oxide, or for any precursor on a layer. These are calculated steps on ideal slabs, and no forecast of whether or where a film grows, even where the methods agree. A rule that we built on such steps called 22 of 50 published cases of selective deposition rightly (44%), where always saying “no selectivity” gets 25."], "members": [{"member": "H₂ [hydrogen]", "note": "C₅H₁₃O₂Si* + H₂ → C₅H₁₄O₂Si + H*. Its top has no imaginary vibration among the atoms that were moved, so it's very flat, or needs more of the face to move. Its saddle is very loose, or another motion's. An estimate of a top's vibrations is raised by 0.07 eV at 500 K, which is the median excess of the calculated ones in like losses. In r²SCAN+rVV10 that rate is 10^-7.3 s⁻¹. Its cell is the wider one. The layer is crowded, in that its weakest molecule gains 1.0 eV less than a lone one in r²SCAN+rVV10. Any one molecule's loss can relieve that, so a fast loss may only thin the layer.", "r²SCAN+rVV10": 2.11, "rev-vdW-DF2": 2.09, "optB88-vdW": 2.08}, {"member": "H₂O [water]", "note": "C₅H₁₃O₂Si* + H₂O → C₅H₁₄O₂Si + OH*. In r²SCAN+rVV10 its products lie 0.62 eV above that top, which can matter more to its rate. In r²SCAN+rVV10 that rate is 10^-4.2 s⁻¹. Its cell is the wider one. The layer is crowded, in that its weakest molecule gains 1.0 eV less than a lone one in r²SCAN+rVV10. Any one molecule's loss can relieve that, so a fast loss may only thin the layer. At the end of the path of C₅H₁₃O₂Si* + H₂O → C₅H₁₄O₂Si + OH*, what should leave has one of its H atoms on the metal. So that state isn't the equation's products, and no energy is given for those on the surface. ", "r²SCAN+rVV10": 1.79, "rev-vdW-DF2": 1.69, "optB88-vdW": 1.65}], "agreement": {"margin": 0.05, "all methods": {"on_each_member's_sign": {"agree": 2, "disagree": 0}, "on_each_pair's_order": {"agree": 1, "disagree": 0}}, "rev-vdW-DF2 against r²SCAN+rVV10": {"on_each_member's_sign": {"agree": 2, "disagree": 0}, "on_each_pair's_order": {"agree": 1, "disagree": 0}, "mean_difference": -0.06, "mean_absolute_difference_as_percent_of_the_mean_size": 3.1, "mean_absolute_difference_in_changes_between_members_as_percent_of_their_mean_size": 25.0}, "optB88-vdW against r²SCAN+rVV10": {"on_each_member's_sign": {"agree": 2, "disagree": 0}, "on_each_pair's_order": {"agree": 1, "disagree": 0}, "mean_difference": -0.085, "mean_absolute_difference_as_percent_of_the_mean_size": 4.4, "mean_absolute_difference_in_changes_between_members_as_percent_of_their_mean_size": 34.4}}}]}